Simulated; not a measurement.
{"formula": "Ir2TiGe", "space_group": "I4/mmm", "property": "Bader charges", "method": {"name": "r²SCAN, with Bader's analysis of the density", "program": "our DFT code", "known_error": "In our tests on over 100 crystals, our DFT code's and VASP's mean charges of an element differed by 0.01 e in the median, and by about 0.3 e at most, in perchlorates, where our DFT code's match a calculation with all the electrons."}, "notes": ["A Bader charge is not an oxidation state: in a salt it's usually smaller, and in an alloy it also counts how the atoms share the space.", "Our own script averages the atoms' charges, and gives any maximum of the density on a bond between two like atoms of a non-metal or metalloid to those atoms.", "Electrons between the atoms, as in an electride, count as an atom's unless the density has a maximum there.", "The values leave out spin–orbit coupling."], "structure": {"cell": {"a": 3.975, "c": 7.283}, "sites": [["Ir", "4d", 0, 0.5, 0.25], ["Ti", "2a", 0, 0, 0], ["Ge", "2b", 0, 0, 0.5]], "relaxed_in": "r²SCAN", "starting_structure": "a calculated one from the Alexandria database"}, "values": {"mean_charges_e": {"Ir": -0.94, "Ti": 1.56, "Ge": 0.33}, "mean_basin_volumes_Å3": {"Ir": 18.1, "Ti": 8.6, "Ge": 12.7}}, "ground_state": {"method": "r²SCAN", "program": "our DFT code", "energy_above_hull_meV_per_atom": 50, "magnetic_order": "none"}, "run_times": {"this_property": ["Our DFT code, r²SCAN single point with Bader charges (4 atoms, 3,888 k-points): 20 s on 4 vCPUs (AMD EPYC)."]}}